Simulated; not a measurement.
{"formula": "HfRh3", "space_group": "Pm-3m", "property": "relaxed structure and ground state", "method": {"name": "PBE0", "program": "dft", "in_general": "The crystal is relaxed with density functional theory in a plane-wave PAW code, using PBE0, a hybrid functional with a quarter of exact exchange, with spin. DFT starts from a learned potential's guess (PET-MAD or PET-OMat) where that lies near the starting structure, and from the starting structure too where the guess goes far. A few collinear magnetic orders are tried wherever a moment survives, and the relaxation keeps the starting symmetry unless such an order lowers it. All this is at 0 K, for perfectly ordered crystals, without zero-point energy, spin–orbit coupling, a Hubbard U or long-range dispersion forces. Here r²SCAN relaxes each crystal first and searches its magnetic orders. PBE0 then relaxes it again on a coarser k-mesh, and its energy is corrected to the usual mesh by the change that r²SCAN shows between the two. In HSE06, where we tested it, that leaves an error of about 2 meV per atom in an insulator, and up to 20 in a metal. Where both functionals give a crystal no moments and a gap of over 0.15 eV, and r²SCAN shows that the coarser mesh displaces its structure, that is corrected in the same way."}, "notes": ["PBE0 began from r²SCAN's result, and ran on a coarser k-mesh. Its energy is corrected to the usual mesh by the change that r²SCAN shows between the two, which in a metal leaves it uncertain by 5 to 20 meV per atom."], "values": {"volume_Å3_per_atom": 14.88, "density_g_per_cm3": 13.59, "formation_energy_eV_per_atom": -0.944, "band_gap_eV": 0.0, "magnetic_order": "none"}, "structure": {"cell": {"a": 3.904}, "sites": [["Hf", "1a", 0, 0, 0], ["Rh", "3c", 0, 0.5, 0.5]], "relaxed_in": "PBE0", "starting_structure": "a measured one from the Crystallography Open Database", "before_relaxation": {"space_group": "Pm-3m", "cell": {"a": 3.911}, "sites": [["Hf", "1a", 0, 0, 0], ["Rh", "3c", 0, 0.5, 0.5]]}}, "measured": ["Measured at an unlisted temperature: a = 3.911 Å (Transactions of the American Institute of Mining, Metallurgical and Petroleum Engineers 215, 976, 1959; COD 1537856). The relaxed volume is 0.5% smaller."], "notes_on_the_results": {"notes": ["Relaxed HfRh₃: space group Pm-3m, 4 atoms in the primitive cell, 14.88 Å³ per atom, 13.59 g/cm³", "Neighbours: Hf has 12 Rh at 2.76 Å [cuboctahedron]. Rh has 4 Hf at 2.76 Å and 8 Rh at 2.76 Å [cuboctahedron]. The shortest Hf–Hf distance is 3.90 Å.", "Formation energy: −0.944 eV per atom, from hcp Hf (space group P6_3/mmc) and fcc Rh (space group Fm-3m).", "Magnetism: no moments. No lower state with moments came from a search in r²SCAN, or from a start with high spins in PBE0.", "r²SCAN had relaxed the crystal to 15.01 Å³ per atom.", "Band gap (PBE0): none, so it is a metal."]}, "run_times": {"this_calculation": ["r²SCAN single point, 18 runs: from 1 s (4 atoms, 9×9×9 k-mesh, light settings) to 52 s (8 atoms, 432 k-points, spin-polarised, light settings) on 4 vCPUs, summing to 3.6 min.", "r²SCAN relaxation, 2 runs (4 atoms, 4 steps): 6 s (686 k-points) and 15 s (3,456 k-points) on 4 vCPUs (AMD EPYC).", "PBE0 single point, 3 runs (4 atoms, 500 k-points): from 48 s to 5.2 min (spin-polarised) on 16 vCPUs, summing to 7.0 min.", "PBE0 relaxation (4 atoms, 500 k-points, 4 steps): 83 s on 16 vCPUs (AMD EPYC).", "Together these used 2.5 vCPU-hours."]}}